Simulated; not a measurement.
{"formula": "PaTaVO6", "space_group": "P-31c", "property": "refractive index and optical absorption", "method": {"name": "r²SCAN+U by independent particles, moved to HSE06's gap, without excitons, local fields, phonons or spin–orbit coupling", "program": "dft", "known_error": "We have no test on magnets, and in our tests on 54 other crystals with direct gaps over 1.2 eV, it missed the refractive index measured below the gap by 3% on average."}, "notes": ["In a magnet one shift for all transitions is crude, and those within an ion's own shell, which colour many such crystals, are missing. If p, d or f levels of Pa form a band edge, spin–orbit coupling mixes them, which can brighten a weak or forbidden transition, though not one that parity forbids. r²SCAN+U misplaces the f levels of Pa, so the transitions from or to them are unreliable.", "Spin–orbit coupling, which is left out, narrows the band gap by an estimated 0.09 eV, and may move the onsets by as much.", "The onsets share the error of HSE06's gap. In our tests on seven magnetic oxides of Ti or V, HSE06's gap was 0.9 to 2.2 eV wider than the measured one.", "The remaining notes are on the crystal's structure and ground state.", "Few compounds of Pa have been made, so a missing competing phase is likelier than usual.", "In our tests on oxides, the gap in r²SCAN with a U missed measured ones by 0.5 eV on average, and was about as often too wide as too narrow.", "r²SCAN+U can choose the wrong magnetic order, or give one to a crystal that really has none."], "structure": {"cell": {"a": 5.535, "c": 8.711}, "sites": [["Pa", "2c", "1/3", "2/3", 0.25], ["Ta", "2d", "2/3", "1/3", 0.25], ["V", "2b", 0, 0, 0], ["O", "12i", 0.0265, 0.3594, 0.6309]], "relaxed_in": "r²SCAN+U (U = 1 eV on V)", "starting_structure": "a calculated one from the Alexandria database"}, "values": {"refractive_index_at_long_wavelengths": 2.21, "electronic_permittivity": 4.88, "refractive_index_at_589_nm": 2.35, "refractive_index_at_589_nm_by_polarisation": {"across c": 2.42, "along c": 2.19}, "birefringence_at_long_wavelengths": 0.218, "birefringence_at_589_nm": 0.234, "abbe_number": null, "onset_of_direct_absorption_at_1_per_μm_eV": 2.57, "onset_above_band_gap_eV": 0.03, "onset_of_direct_absorption_at_10_per_μm_eV": 2.87, "direct_absorption_at_589_nm_per_μm": 0, "efficiency_of_an_ideal_solar_cell_0.5_μm_thick_by_direct_absorption_percent": 10.6}, "ground_state": {"method": "r²SCAN+U", "program": "dft", "energy_above_hull_meV_per_atom": 160, "magnetic_order": "antiferromagnetic"}, "notes_on_the_results": {"notes": ["Every transition is moved up by 1.10 eV, which makes the least direct gap 2.57 eV, as in HSE06. The band gap in HSE06 is 2.53 eV, and without phonons nothing is absorbed between the two.", "The transition across r²SCAN+U's least direct gap, at L, is weak: its Kane energy 2|p|²/m is 0.02 eV, as a mean over polarisations (0.01 across c and 0.03 along c). No transition at that point up to 3.0 eV higher has a mean Kane energy of 1 eV.", "Up to 10 eV, the mean ε₂, smoothed by 0.1 eV, has peaks of 2.3 at 3.0 eV, 2.4 at 3.4 eV, 1.2 at 4.5 eV and 5.5 at 6.9 eV.", "The mean index rises by 0.3213 from 656 to 486 nm, for an Abbe number of 4.2, which doesn't count, since the crystal absorbs at or near those wavelengths.", "Sunlight (AM1.5G) offers 5.8 mA/cm² above the band gap of 2.53 eV, of which a film 500 nm thick on a mirror, with no reflection at its front, absorbs 5.1. With only the radiative loss of a perfect absorber with that gap, a film's efficiency would be 10.6%."]}, "run_times": {"this_property": ["HSE06 single point with band energies (18 atoms, 48 k-points, bands at 3 k-points, spin-polarised): 91 s on 16 vCPUs (AMD EPYC).", "r²SCAN+U single point with independent-particle optics, 2 runs (18 atoms, 245 k-points, spin-polarised): 28 s (1 k-point for the optics, 68 empty bands) and 11 min (96 empty bands, k·p interpolation between the k-points) on 16 vCPUs (AMD EPYC).", "Together these used 3.6 vCPU-hours."]}}